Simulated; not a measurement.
{"formula": "CH6Br3CaP", "space_group": "P1", "property": "Bader charges", "method": {"name": "r²SCAN+rVV10, with Bader's analysis of the density", "program": "our DFT code", "known_error": "In our tests on over 100 crystals, our DFT code's and VASP's mean charges of an element differed by 0.01 e in the median, and by about 0.3 e at most, in perchlorates, where our DFT code's match a calculation with all the electrons."}, "notes": ["Sites are numbered by element in the order of the structure's list, and are given only where an element's atoms differ by 0.05 e or more.", "A Bader charge is not an oxidation state: in a salt it's usually smaller, and in an alloy it also counts how the atoms share the space.", "Our own script averages the atoms' charges, and gives any maximum of the density on a bond between two like atoms of a non-metal or metalloid to those atoms.", "The remaining notes are on the crystal's structure and ground state.", "The gap in r²SCAN+rVV10 is typically 20 to 30% too narrow, by our tests."], "caution": "The crystal's structure or ground state is in some doubt; see the notes after the results.", "structure": {"cell": {"a": 7.193, "b": 8.674, "c": 14.233, "alpha": 83.69, "beta": 84.2, "gamma": 81.14}, "sites": [["Ca", "1a", 0, 0, 0], ["Ca", "1a", 0.1118, 0.49, 0.4919], ["Ca", "1a", 0.5002, -0.0022, 0.0016], ["Ca", "1a", 0.6126, 0.4909, 0.4953], ["C", "1a", 0.3127, 0.5605, 0.8995], ["C", "1a", 0.424, 0.0549, 0.3867], ["C", "1a", 0.8088, 0.0458, 0.7074], ["C", "1a", 0.8787, 0.5523, 0.1911], ["P", "1a", 0.3076, 0.9559, 0.3118], ["P", "1a", 0.3209, 0.4513, 0.7998], ["P", "1a", 0.7409, 0.4559, 0.1256], ["P", "1a", 0.7749, 0.9407, 0.6115], ["H", "1a", 0.0175, 0.4825, 0.1963], ["H", "1a", 0.1329, 0.9222, 0.3557], ["H", "1a", 0.1778, 0.5577, 0.9415], ["H", "1a", 0.1736, 0.5138, 0.7434], ["H", "1a", 0.2705, 0.0486, 0.2268], ["H", "1a", 0.3285, 0.6816, 0.8742], ["H", "1a", 0.3029, 0.2927, 0.8256], ["H", "1a", 0.412, 0.8121, 0.291], ["H", "1a", 0.3478, 0.1727, 0.3914], ["H", "1a", 0.4275, 0.5081, 0.9423], ["H", "1a", 0.4241, 0.99, 0.4566], ["H", "1a", 0.4913, 0.4582, 0.7436], ["H", "1a", 0.5603, 0.5419, 0.117], ["H", "1a", 0.5678, 0.0609, 0.3555], ["H", "1a", 0.6036, 0.8797, 0.6246], ["H", "1a", 0.6944, 0.1427, 0.715], ["H", "1a", 0.7173, 0.3058, 0.1687], ["H", "1a", 0.8112, 0.9659, 0.7722], ["H", "1a", 0.823, 0.4361, 0.0339], ["H", "1a", 0.8078, 0.5652, 0.2617], ["H", "1a", 0.7781, 0.0363, 0.5256], ["H", "1a", 0.8923, 0.6678, 0.1548], ["H", "1a", 0.9433, 0.0911, 0.693], ["H", "1a", 0.92, 0.8145, 0.603], ["Br", "1a", 0.1941, 0.231, 0.0669], ["Br", "1a", 0.2844, -0.002, 0.8414], ["Br", "1a", 0.269, 0.7787, 0.0997], ["Br", "1a", 0.3035, 0.7204, 0.5631], ["Br", "1a", 0.3976, 0.4932, 0.3351], ["Br", "1a", 0.3843, 0.2666, 0.5922], ["Br", "1a", 0.7202, 0.2349, 0.9149], ["Br", "1a", 0.7186, 0.9957, 0.1613], ["Br", "1a", 0.804, 0.7664, 0.9373], ["Br", "1a", 0.8298, 0.7338, 0.4143], ["Br", "1a", 0.8353, 0.4853, 0.6537], ["Br", "1a", 0.9172, 0.2702, 0.4163]], "relaxed_in": "r²SCAN+rVV10", "starting_structure": "a calculated one from the Alexandria database"}, "values": {"mean_charges_e": {"Ca": 1.54, "C": -0.79, "P": 2.69, "H": -0.19, "Br": -0.78}, "charges_of_unlike_sites_e": {"H1": 0.11, "H2": -0.49, "H3": 0.11, "H4": -0.49, "H5": -0.48, "H6": 0.12, "H7": -0.46, "H8": -0.48, "H9": 0.11, "H10": 0.1, "H11": 0.1, "H12": -0.48, "H13": -0.48, "H14": 0.11, "H15": -0.48, "H16": 0.11, "H17": -0.48, "H18": 0.12, "H19": -0.49, "H20": 0.11, "H21": -0.48, "H22": 0.12, "H23": 0.11, "H24": -0.49}, "mean_basin_volumes_Å3": {"Ca": 13.6, "C": 13.6, "P": 8.5, "H": 7.9, "Br": 41.9}}, "ground_state": {"method": "r²SCAN+rVV10", "program": "our DFT code", "energy_above_hull_meV_per_atom": 7, "magnetic_order": "none"}, "notes_on_the_results": {"notes": ["The basins leave out 4% of the cell, where the density is under 0.001 electrons per bohr³.", "The remaining notes are on the crystal's structure and ground state.", "The crystal's relaxation moved far from the starting structure."]}, "run_times": {"this_property": ["Our DFT code, r²SCAN+rVV10 single point with Bader charges (48 atoms, 60 k-points): 66 s on 16 vCPUs (Intel Xeon)."]}}